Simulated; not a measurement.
{"film": "amorphous In–Zn oxide (In:Zn = 5:1)", "defect": "one added H", "method": "Plane-wave PAW DFT in VASP 6.6.1, with the potentials In_d, Ga_d_GW, Zn, O and H, at 450 eV, in a periodic amorphous cell of about 72 metal atoms, made self-consistent at the one k-point (¼, ¼, ¼). Each run begins with a rough one in PBEsol, which in a charged cell gives a BRMIX warning, as it starts from neutral atoms. Every run is a single point at a structure that r²SCAN relaxed in our DFT code, in a cell that a learned potential had quenched. A defect's structure is a minimum from a search about one site. It needn't be the lowest there, nor its charge the stable one. The cell has one defect for about 100 O, and a uniform background cancels any charge. Its O are matched to the perfect film's by the least movement, which also names any vacant site, and a distance from the defect is from the nearest of that site and its H. The O K edge is the absorption of X-rays by one O's 1s electron, in the dipole approximation, as the mean of three polarisations. The cell is made self-consistent, without spin, with a whole 1s electron or half of one taken from that O and from the cell, in the meta-GGA r²SCAN or LAK. With that density held, the empty levels are found at four special k-points. A line's energy is its level, plus the cost in total energy of the whole hole in the same functional, plus one constant for each method, which puts crystalline ZnO's highest peak at 537.6 eV, the median of seven published spectra, which span 1.1 eV. Lines are Gaussians, 1 eV wide at half height, and there are no vibrations or excitations of a second electron. Everything is for 528 to 548 eV. The edge is where the cross-section first reaches 0.25 Mb, the mean energy is weighted by it, and a peak is a maximum that stands out by 3% of the highest. An initial-state shift is the depth of r²SCAN's 1s level with no hole, less the mean in the perfect cell. For that, the levels of the half of the atoms that lie furthest from the defect are aligned with the perfect cell's. The O is the hydroxyl's, or at a vacancy the one within 4 Å whose level the vacancy changes most, up or down. It's compared with the O at the same site of the perfect film. A film's spectrum would be the mean over all its O. The initial-state shifts aren't corrected for the charged defect's periodic images or background. In, Ga and Zn count as bonded to O within 2.65, 2.35 and 2.5 Å, and to H within 2.45, 2.2 and 2.25, and H to O within 1.3.", "film's_making": "The film is modelled by 7 cubic, periodic and stoichiometric cells of 174 atoms, with no surface and no hydrogen of their own. A learned potential cooled each from a melt, at 30 K/ps from 1,900 to 700 K, at no pressure. Most compositions were cooled more slowly, but those like this one then tend to crystallise. 1 more of this film's cells was dropped for beginning to crystallise. r²SCAN relaxed the cells to zero pressure, though a cube keeps a shear stress of about 1 GPa, and aged them: it put a vacancy (neutral, and +2) or a proton at each O, or a hydride beside each metal atom, relaxed, undid that and relaxed again, and kept any form that was over 0.04 eV lower with no O–O or metal–metal bond. A wider search can still find lower ones. A sputtered or ALD film isn't made so, and its structure may differ.", "known_errors": "At three sites in r²SCAN with a whole hole, a 3×3×3 mesh in place of the four k-points changed the cross-section by 1% on average, and moved the edge and peaks by at most 0.1 eV, though a faint peak can come or go. No larger cell was tried, and no second code has repeated a spectrum.", "lab_check": "Six measured peaks of crystalline β-Ga₂O₃, In₂O₃ and Mg(OH)₂ were compared with our nearest ones. On the scale that we had fixed beforehand, from the highest peaks of ZnO and MgO, r²SCAN's with a whole hole were 1.0 eV off on average, or 30% of the peaks' spacing, which misses our bar of 15%. That matched different peaks of MgO, so after seeing the spectra we set the scale here on ZnO alone. On it the miss is 0.5 eV (15%) with a whole hole in either functional, which is no fresh test. Half a hole does as well on the oxides, but gives no separate first peak in the hydroxide. The heights weren't checked, and we found no measured spectrum of a film like these or of a defect.", "series": "O K edges: added H atoms in amorphous In–Zn oxide (In:Zn = 5:1)", "cell": {"name": "cell 4, site 123", "atoms_with_no_defect": "In60 Zn12 O102", "side_Å": 13.25, "film's_density_g/cm³": 6.63}, "charge": "+1", "hydrogen_is": "a hydroxyl", "atoms_within_4_Å_of_the_defect_or_described_below,_by_their_numbers_in_this_cell,_xyz_in_Å": "H 174: 0.00 0.00 0.00; O 157: 0.15 0.99 0.00; O 155: -0.46 -1.56 0.19; In 58: 0.11 -1.85 -1.73; In 37: -1.98 1.58 0.51; In 16: 0.73 1.46 2.14; O 123: 1.35 -0.02 -2.40; In 53: 0.81 1.98 -1.88; O 93: 1.60 -0.42 2.32; O 141: -2.52 0.57 -1.28; Zn 65: -2.02 -1.67 1.27; In 27: 1.19 -2.33 1.37; O 98: -2.11 0.17 2.06; O 88: 2.01 -2.20 -0.76; In 34: 3.05 -0.45 -1.26; O 138: -0.66 2.95 1.47; O 139: 3.22 1.31 -0.18; O 135: -1.04 -1.35 -3.33; O 99: -1.73 3.23 -1.37; O 77: -0.40 1.61 -3.58", "O": "atom 157", "is": "a hydroxyl's O", "neighbours_(and_how_many_O_each_metal_has)": "In at 2.22 Å (5 O), In at 2.26 Å (5 O), In at 2.27 Å (6 O); H at 1.002 Å", "from_the_defect_Å": 1.0, "in_the_perfect_film": "In at 2.19 Å (5 O), In at 2.21 Å (5 O), In at 2.23 Å (6 O), In at 2.34 Å (5 O)", "moved_from_there_Å": 0.23, "initial-state_shift_in_r²SCAN_eV": 0.72, "of_which_the_change_from_the_perfect_film_eV": 0.73, "absorption_in_the_perfect_film": {"cross-section_in_Mb_at_every_0.5_eV_from_528_eV": {"r²SCAN, whole hole": "0.00 0.00 0.00 0.00 0.02 0.06 0.17 0.36 0.65 1.00 1.11 0.91 0.66 0.51 0.45 0.50 0.69 0.85 0.85 0.76 0.66 0.57 0.54 0.55 0.52 0.51 0.52 0.43 0.35 0.31 0.28 0.27 0.29 0.32 0.33 0.33 0.32 0.35 0.39 0.39 0.37", "r²SCAN, half a hole": "0.00 0.00 0.00 0.02 0.06 0.13 0.23 0.40 0.70 1.09 1.18 0.99 0.74 0.58 0.53 0.65 0.85 0.98 1.00 0.93 0.80 0.73 0.71 0.68 0.66 0.70 0.64 0.51 0.43 0.38 0.34 0.34 0.36 0.38 0.36 0.35 0.38 0.41 0.42 0.41 0.40", "LAK, whole hole": "0.00 0.00 0.00 0.00 0.02 0.07 0.19 0.36 0.65 0.96 1.06 0.87 0.65 0.51 0.46 0.50 0.67 0.82 0.83 0.73 0.63 0.54 0.51 0.51 0.49 0.49 0.51 0.44 0.35 0.31 0.29 0.27 0.29 0.32 0.33 0.32 0.31 0.35 0.38 0.38 0.36"}, "peaks_in_eV_(and_Mb)": {"r²SCAN, whole hole": "532.9 (1.12), 536.7 (0.87)", "r²SCAN, half a hole": "532.8 (1.20), 536.9 (1.00), 540.5 (0.70)", "LAK, whole hole": "532.9 (1.07), 536.7 (0.85)"}, "edge_eV": {"r²SCAN, whole hole": 531.23, "r²SCAN, half a hole": 531.08, "LAK, whole hole": 531.21}, "mean_energy_eV": {"r²SCAN, whole hole": 538.11, "r²SCAN, half a hole": 538.13, "LAK, whole hole": 538.12}}, "absorption_with_the_defect": {"cross-section_in_Mb_at_every_0.5_eV_from_528_eV": {"r²SCAN, whole hole": "0.00 0.00 0.00 0.00 0.00 0.00 0.00 0.01 0.06 0.17 0.32 0.52 0.64 0.69 0.67 0.59 0.56 0.61 0.70 0.83 0.94 1.01 1.15 1.17 1.00 0.85 0.80 0.81 0.80 0.66 0.48 0.40 0.37 0.33 0.30 0.30 0.30 0.34 0.33 0.28 0.29", "r²SCAN, half a hole": "0.00 0.00 0.00 0.00 0.00 0.00 0.02 0.05 0.11 0.20 0.35 0.54 0.69 0.70 0.65 0.55 0.46 0.49 0.62 0.70 0.74 0.83 0.96 1.04 1.08 1.04 1.00 1.16 1.30 1.11 0.82 0.65 0.53 0.44 0.41 0.39 0.42 0.42 0.35 0.33 0.36", "LAK, whole hole": "0.00 0.00 0.00 0.00 0.00 0.00 0.00 0.01 0.05 0.15 0.29 0.47 0.61 0.67 0.68 0.63 0.59 0.63 0.69 0.81 0.94 1.02 1.13 1.14 0.97 0.81 0.74 0.74 0.77 0.69 0.52 0.42 0.38 0.34 0.30 0.29 0.30 0.33 0.34 0.29 0.27"}, "peaks_in_eV_(and_Mb)": {"r²SCAN, whole hole": "534.6 (0.69), 539.3 (1.19), 546.7 (0.35)", "r²SCAN, half a hole": "534.3 (0.71), 540.1 (1.08), 541.9 (1.30), 546.3 (0.43)", "LAK, whole hole": "534.8 (0.68), 539.3 (1.17), 542.0 (0.77), 546.8 (0.34)"}, "edge_eV": {"r²SCAN, whole hole": 532.78, "r²SCAN, half a hole": 532.69, "LAK, whole hole": 532.87}, "mean_energy_eV": {"r²SCAN, whole hole": 539.45, "r²SCAN, half a hole": 539.97, "LAK, whole hole": 539.48}}, "change_from_the_perfect_film_eV": {"edge": {"r²SCAN, whole hole": 1.55, "r²SCAN, half a hole": 1.6, "LAK, whole hole": 1.66}, "mean energy": {"r²SCAN, whole hole": 1.33, "r²SCAN, half a hole": 1.84, "LAK, whole hole": 1.37}}, "run_times": ["r²SCAN ground state, with core levels and field gradients, in VASP, 2 runs (174 to 175 atoms): 509 to 573 s each on 16 vCPUs (Intel Xeon).", "r²SCAN single point with a core hole, and its absorption at that density, in VASP, 2 runs (174 to 175 atoms): 1,260 to 2,875 s each on 16 vCPUs (AMD EPYC).", "r²SCAN single point with half a core hole, and its absorption at that density, in VASP, 2 runs (174 to 175 atoms): 1,658 to 1,728 s each on 16 vCPUs (AMD EPYC, Intel Xeon).", "LAK single point with a core hole, and its absorption at that density, in VASP, 2 runs (174 to 175 atoms): 2,283 to 2,735 s each on 16 vCPUs (AMD EPYC, Intel Xeon).", "LAK ground state, with core levels and field gradients, in VASP, 2 runs (174 to 175 atoms): 756 to 957 s each on 16 vCPUs (Intel Xeon)."]}